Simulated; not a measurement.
{"formula": "CaTaRu2", "space_group": "P4/mmm", "property": "Bader charges", "method": {"name": "r²SCAN, with Bader's analysis of the density", "program": "our DFT code", "known_error": "In our tests on over 100 crystals, our DFT code's and VASP's mean charges of an element differed by 0.01 e in the median, and by about 0.3 e at most, in perchlorates, where our DFT code's match a calculation with all the electrons."}, "notes": ["A Bader charge is not an oxidation state: in a salt it's usually smaller, and in an alloy it also counts how the atoms share the space.", "Our own script averages the atoms' charges, and gives any maximum of the density on a bond between two like atoms of a non-metal or metalloid to those atoms.", "Electrons between the atoms, as in an electride, count as an atom's unless the density has a maximum there.", "The values leave out spin–orbit coupling."], "structure": {"cell": {"a": 3.186, "c": 6.901}, "sites": [["Ca", "1a", 0, 0, 0], ["Ta", "1b", 0, 0, 0.5], ["Ru", "2h", 0.5, 0.5, 0.2898]], "relaxed_in": "r²SCAN", "starting_structure": "a calculated one from the Alexandria database"}, "values": {"mean_charges_e": {"Ca": 1.21, "Ta": 1.33, "Ru": -1.27}, "mean_basin_volumes_Å3": {"Ca": 12.5, "Ta": 13.3, "Ru": 22.1}}, "ground_state": {"method": "r²SCAN", "program": "our DFT code", "energy_above_hull_meV_per_atom": 56, "magnetic_order": "none"}, "run_times": {"this_property": ["Our DFT code, r²SCAN single point with Bader charges (4 atoms, 3,072 k-points): 17 s on 4 vCPUs (AMD EPYC)."]}}